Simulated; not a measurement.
{"formula": "C28H28N4O2S2", "space_group": "P-1", "property": "refractive index and optical absorption", "method": {"name": "r²SCAN+rVV10 by independent particles, moved to HSE06's gap, without excitons, local fields, phonons or spin–orbit coupling", "program": "dft", "known_error": "In our tests on three crystals of molecules or rare-gas atoms the refractive index was 6 to 9% too high, partly because their relaxed cells are denser than the measured ones."}, "notes": ["Local fields, which are strong in a molecule or a molecular ion, would lower the index most along its bonds, and can halve the birefringence, though they hardly changed a carbonate's.", "The onsets rest on HSE06's gap, which is too narrow in such crystals, and leave out excitons, which lower a real edge and so take back much of that error, or reverse it. In our two tests, that gap lay 0.3 and 0.4 eV above the measured edge of absorption.", "Coordinates of k are in the reciprocal axes of the conventional cell.", "The remaining notes are on the crystal's structure and ground state.", "In a crystal of molecules, the gap in r²SCAN+rVV10 was typically 35 to 45% narrower than by G₀W₀ in our tests."], "structure": {"cell": {"a": 7.727, "b": 9.159, "c": 9.52, "alpha": 73.49, "beta": 81.93, "gamma": 71.66}, "sites": [["C", "2i", 0.0431, 0.2791, 0.2593], ["C", "2i", 0.0728, 0.4366, 0.9977], ["C", "2i", 0.106, 0.1392, 0.3651], ["C", "2i", 0.1287, 0.2962, 0.1179], ["C", "2i", 0.1778, 0.6005, 0.3668], ["C", "2i", 0.2171, 0.9804, 0.8382], ["C", "2i", 0.2196, 0.8595, 0.966], ["C", "2i", 0.2753, 0.1683, 0.0937], ["C", "2i", 0.3008, 0.9449, 0.7085], ["C", "2i", 0.3055, 0.7026, 0.9617], ["C", "2i", 0.3277, 0.0322, 0.2067], ["C", "2i", 0.3873, 0.6651, 0.832], ["C", "2i", 0.3864, 0.787, 0.7044], ["C", "2i", 0.4018, 0.3569, 0.467], ["H", "2i", 0.041, 0.1239, 0.4751], ["H", "2i", 0.071, 0.6271, 0.7123], ["H", "2i", 0.0883, 0.5767, 0.4641], ["H", "2i", 0.1011, 0.6422, 0.2684], ["H", "2i", 0.1578, 0.4348, 0.8967], ["H", "2i", 0.154, 0.1039, 0.8394], ["H", "2i", 0.1561, 0.8879, 0.0675], ["H", "2i", 0.2445, 0.6871, 0.3735], ["H", "2i", 0.3042, 0.0397, 0.6103], ["H", "2i", 0.3058, 0.6069, 0.0597], ["H", "2i", 0.3478, 0.1755, -0.013], ["H", "2i", 0.3932, 0.8476, 0.4784], ["H", "2i", 0.4403, 0.9309, 0.1907], ["H", "2i", 0.4477, 0.5426, 0.8289], ["O", "2i", 0.3144, 0.4572, 0.3508], ["N", "2i", 0.2462, 0.0161, 0.3413], ["N", "2i", 0.4594, 0.7618, 0.5663], ["S", "2i", 0.3439, 0.3681, 0.6409]], "relaxed_in": "r²SCAN+rVV10", "starting_structure": "a measured one from the Crystallography Open Database"}, "values": {"refractive_index_at_long_wavelengths": 1.87, "electronic_permittivity": 3.5, "refractive_index_at_589_nm": 1.96, "refractive_index_at_589_nm_by_polarisation": {"at 25° from a": 1.58, "at 22° from c": 2.1, "at 41° from b": 2.14}, "birefringence_at_long_wavelengths": 0.46, "birefringence_at_589_nm": 0.563, "abbe_number": 11, "onset_of_direct_absorption_at_1_per_μm_eV": 3.1, "onset_above_band_gap_eV": 0.0, "onset_of_direct_absorption_at_10_per_μm_eV": 3.63, "direct_absorption_at_589_nm_per_μm": 0, "efficiency_of_an_ideal_solar_cell_0.5_μm_thick_by_direct_absorption_percent": 2.4}, "ground_state": {"method": "r²SCAN+rVV10", "program": "dft", "energy_above_hull_meV_per_atom": 204, "magnetic_order": "none"}, "notes_on_the_results": {"notes": ["Every transition is moved up by 0.72 eV, which makes the least direct gap 3.09 eV, as in HSE06. That is also its band gap.", "The transition across r²SCAN+rVV10's least direct gap, at the zone-boundary point k = (0.5, 0, 0.5), is weak: its Kane energy 2|p|²/m is 0.05 eV, as a mean over polarisations. The first transition at that point whose mean Kane energy is 1 eV or more lies 0.55 eV higher.", "The polarisations' onsets lie close together: their spread, from where one reaches 1 per μm to where all do, is 0.07 eV.", "Up to 10 eV, the mean ε₂, smoothed by 0.1 eV, has 6 peaks, of which the lowest in energy and the most prominent are 0.52 at 3.2 eV, 4.8 at 3.7 eV, 6.0 at 4.5 eV and 4.1 at 6.2 eV.", "Sunlight (AM1.5G) offers 1.4 mA/cm² above the band gap of 3.09 eV, of which a film 500 nm thick on a mirror, with no reflection at its front, absorbs 0.9. With only the radiative loss of a perfect absorber with that gap, a film's efficiency would be 2.4%."]}, "run_times": {"this_property": ["HSE06 single point with band energies (64 atoms, 18 k-points, bands at 7 k-points): 33 s on 32 vCPUs (AMD EPYC).", "r²SCAN+rVV10 single point with independent-particle optics (64 atoms, 36 k-points, 243 bands, k·p interpolation between the k-points): 50 s on 16 vCPUs (AMD EPYC).", "r²SCAN+rVV10 single point with independent-particle optics (64 atoms, 36 k-points, 1 k-point for the optics, 82 empty bands): 33 s on 16 vCPUs (Intel Xeon).", "Together these used 40 vCPU-minutes."]}}